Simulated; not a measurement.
{"formula": "CuZrTiS4", "space_group": "Imma", "property": "electric field gradients and quadrupole couplings", "method": {"name": "r²SCAN", "program": "dft", "known_error": "In our tests on 74 crystals, none a known magnet or with a U, 83 quadrupole couplings lay typically 10% from the measured ones, but small ones can be far off, and in four salts with nearly degenerate d orbitals Fe's Mössbauer splittings were mostly 1.6 to 3 times too large."}, "notes": ["The gradients are for atoms at rest. Vzz is the tensor's principal value of largest size. A coupling is the size of eQVzz/h, for the isotope's tabulated quadrupole moment Q (Stone, IAEA, INDC(NDS)-0833, 2021). A site's number counts its element's sites in the structure's order.", "The gradients are those of the magnetic state, whose order, uneven filling of the orbitals or slight distortion can give a site a gradient or an asymmetry that the structure's symmetry forbids. Where it makes a site's atoms differ, the largest is given. An NQR line leaves out the hyperfine field of that order, which would split it.", "The remaining notes are on the crystal's structure and ground state.", "Without a U, r²SCAN can turn an insulating sulfide or selenide with moments into a metal, as r²SCAN did GaV₄S₈ in our tests, though most such metals had no gap in HSE06 either."], "caution": "Some of these results are doubtful; see the notes after them.", "values": {"sites": {"Cu": {"Vzz_1e21_V_per_m2": -1.21, "asymmetry": 0.73, "Vzz_axis": "along b", "isotope": "63Cu", "quadrupole_coupling_size_MHz": 6.42, "highest_NQR_line_MHz": 3.49}, "Zr": {"Vzz_1e21_V_per_m2": 1.37, "asymmetry": 0.37, "isotope": "91Zr", "quadrupole_coupling_size_MHz": 5.85, "highest_NQR_line_MHz": 1.71}, "Ti": {"Vzz_1e21_V_per_m2": 1.14, "asymmetry": 0.03, "isotope": "49Ti", "quadrupole_coupling_size_MHz": 6.78, "highest_NQR_line_MHz": 1.45}, "S1": {"Vzz_1e21_V_per_m2": 2.32, "asymmetry": 0.77, "isotope": "33S", "quadrupole_coupling_size_MHz": 3.89, "highest_NQR_line_MHz": 2.13}, "S2": {"Vzz_1e21_V_per_m2": 2.62, "asymmetry": 0.59, "isotope": "33S", "quadrupole_coupling_size_MHz": 4.39, "highest_NQR_line_MHz": 2.32}}}, "structure": {"cell": {"a": 7.142, "b": 7.317, "c": 10.186}, "sites": [["Cu", "4e", 0, 0.25, 0.631], ["Zr", "4a", 0, 0, 0], ["Ti", "4c", 0.25, 0.25, 0.25], ["S", "8h", 0, 0.014, 0.2517], ["S", "8i", 0.2495, 0.25, 0.4931]], "relaxed_in": "r²SCAN", "starting_structure": "a calculated one from the Materials Project"}, "ground_state": {"method": "r²SCAN", "program": "dft", "energy_above_hull_meV_per_atom": 5, "magnetic_order": "ferromagnetic", "kind_of_order_is_decided_in_this_method": false}, "notes_on_the_results": {"notes": ["By Löwdin's projections, Cu's d orbitals hold 9.74 electrons, and dxy + dx²−y² − (dxz + dyz)/2 − dz² is 0.00, with z along the axis of Vzz. These counts move charge from anions to cations, so they compare only between sites with like neighbours, and to about 0.03 electron. A positive imbalance makes Vzz more positive, but uneven p orbitals, which aren't counted, often outweigh it.", "At Zr, Ti, S1 and S2, a coarser mesh of k-points may change the gradient by up to a quarter, or by 0.04 × 10²¹ V/m² where it is small.", "The remaining notes are on the crystal's structure and ground state.", "The magnetic order is undecided, since the lowest states are too close to rank with confidence. DFT often gives a metal weak moments that the real one lacks, so this one's may not be real."]}, "run_times": {"this_property": ["r²SCAN single point with electric field gradients, 2 runs (14 atoms, spin-polarised): 34 s (7×7×7 k-mesh) and 64 s (9×9×9 k-mesh) on 16 vCPUs (AMD EPYC).", "r²SCAN single point (14 atoms, 384 k-points, spin-polarised): 54 s on 16 vCPUs (AMD EPYC).", "Together these used 41 vCPU-minutes."]}}